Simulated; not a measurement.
{"formula": "NaSbS2", "space_group": "C2/c", "property": "point defect", "of": {"defect": "Sb vacancy"}, "method": {"name": "HSE06 supercell at one k-point, with the atoms held where r²SCAN left them after a search in PBEsol, and corrected for its size", "program": "VASP 6.6.1, with our DFT code for the band gap and the permittivities, and pydefect 0.10.1 for the correction", "known_error": "This sort of defect wasn't checked systematically, but donors' levels deeper than 0.1 eV were 0.3 eV from measured ones on average, and anion vacancies' 0.5 eV."}, "notes": ["Charges from +1 to −3 were calculated, in a supercell of 48 atoms whose images lie 10.8 Å apart. There, at one mean-value k-point, away from Γ, VASP relaxed 30 defect structures with PBEsol, and then, with r²SCAN, the best at each charge that the defect held. A relaxation stops, often at its first step in the second functional, once it is predicted to gain under 4 meV more in the first or 8 meV in the second, and that gain is counted. One that runs out of steps may have up to 50 meV left. The size correction (after Kumagai and Oba) uses a static permittivity of 9 to 54 by axis.", "At a charge of −1 or above, the vacancy's holes can bond the anions around it in many ways. So further starting structures brought those anions together, or moved one towards the empty site. The most promising new structures, if any, were also relaxed in r²SCAN, and count where it finds them clearly lower. A still lower one isn't ruled out.", "Only the nearest neighbours are listed, so longer bonds may be left out.", "The remaining notes are on the crystal's structure and ground state.", "The gap in r²SCAN is typically 20 to 30% too narrow, by our tests."], "structure": {"cell": {"a": 8.285, "b": 8.328, "c": 6.863, "beta": 124.58}, "sites": [["Na", "4e", 0, 0.1343, 0.25], ["Sb", "4e", 0, 0.6015, 0.25], ["S", "8f", 0.2213, 0.4114, 0.2407]], "relaxed_in": "r²SCAN", "starting_structure": "a measured one from the Crystallography Open Database"}, "values": {"host_band_gap_eV": 1.57, "stable_charges": [1, -3], "further_charges_may_be_stable": true, "transition_levels": [{"charges": "+1/-3", "above_valence_band_eV": 0.53, "below_conduction_band_eV": 1.05}]}, "ground_state": {"method": "r²SCAN", "program": "our DFT code", "energy_above_hull_meV_per_atom": 0, "magnetic_order": "none"}, "notes_on_the_results": {"notes": ["VASP then ran HSE06 on four of the defect's structures and on the perfect cell, with the atoms held. Those are the states that were stable in r²SCAN or might become so, and the hybrid hasn't tested any other charge. The valence-band top is the perfect cell's highest level, moved by r²SCAN's step from its k-point to the true top, and the gap of 1.6 eV is HSE06's by our DFT code. These values leave out spin–orbit coupling, which narrows the ground state's gap by 0.05 eV.", "As the Fermi level rises through the gap, the defect's charge goes from +1 to −3. (+1/−3) lies 0.53 eV above the valence-band top and 1.05 eV below the conduction-band bottom. It takes more than one electron at once (negative U), and there the charge 0 lies 0.55 eV higher by a hydrogen-like estimate, −1 lies 0.04 eV higher and −2 lies 0.36 eV higher by a hydrogen-like estimate.", "Counting from the valence-band top, the study from r²SCAN's energies, in the same gap, has (+1/−3) at 0.39 eV.", "At a charge of −3, its 4 nearest S (at first 2.45 to 2.78 Å away) move by up to 0.7 Å outwards and 0.1 Å inwards. At a charge of +1, one S atom nearby moves 2.2 Å, into the empty site, and then has 2 S at 2.08 to 2.11 Å.", "The remaining notes are on the crystal's structure and ground state.", "The crystal's relaxation began in space group P-1 with 8 atoms in the primitive cell, and ended within 0.03 Å of the higher symmetry of space group C2/c."]}, "run_times": {"this_property": ["Our DFT code, r²SCAN single point, 2 runs (8 atoms): 5 s (4×4×4 k-mesh) and 21 s (240 k-points) on 4 vCPUs (Intel Xeon 6975P-C).", "Our DFT code, r²SCAN single point with band energies, 2 runs (8 atoms): 7 s (100 k-points, bands at 4 k-points) and 15 s (4×4×4 k-mesh, bands at 198 k-points) on 4 vCPUs (Intel Xeon 6975P-C).", "Our DFT code, HSE06 single point with band energies (8 atoms, 100 k-points, bands at 2 k-points): 1.7 min on 16 vCPUs (AMD EPYC).", "Our DFT code, r²SCAN DFPT Γ-point phonons, permittivity and Born charges with their ground state (8 atoms, 150 k-points, 448-point k-mesh for the density and further k-points of its own for the field's response): 2.0 min on 16 vCPUs (AMD EPYC).", "pydefect, finite-size charge corrections, 38 runs: 2 to 3 s each on 4 vCPUs (AMD EPYC), summing to 1.7 min.", "Its runs, timed or not, include those on the perfect crystal, and the semilocal search for the defect's structures."]}}